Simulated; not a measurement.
{"formula": "Ag3VTe4", "space_group": "P-43m", "property": "lattice thermal conductivity", "of": {"temperature_K": 600}, "method": {"name": "the phonons' Boltzmann equation with three-phonon, four-phonon and isotope scattering, and wave-like tunnelling between branches, on forces from r²SCAN+rVV10", "program": "The DFT code, phono3py 4.13 and FourPhonon 1.3, with our own scripts for the force constants", "known_error": "In our tests near 300 K, some in PBEsol, crystals that were too anharmonic for this method or had imaginary modes came out at 0.3 to 4 times the measured value."}, "notes": ["The crystal is taken as perfectly ordered, and any mixing of its elements on one kind of site, as in a solid solution, would usually lower the conductivity, and greatly if their masses differ widely.", "Wavevectors q are in the reciprocal axes of the conventional cell.", "The values leave out spin–orbit coupling.", "The remaining notes are on the crystal's structure and ground state.", "r²SCAN+rVV10 puts Cu's and Ag's filled d levels too high, so such a compound's gap is typically 0.6 to 1.1 eV too narrow, and can close."], "caution": "Some of these results are doubtful; see the notes after them.", "values": {"conductivity_W_per_m_K": null}, "structure": {"cell": {"a": 6.316}, "sites": [["Ag", "3c", 0, 0.5, 0.5], ["V", "1b", 0.5, 0.5, 0.5], ["Te", "4e", 0.2602, 0.2602, 0.2602]], "relaxed_in": "r²SCAN+rVV10", "starting_structure": "a calculated one, made by putting other elements into a structure from the Materials Project or the Crystallography Open Database and relaxing it with the learned potential PET-OMat"}, "ground_state": {"method": "r²SCAN+rVV10", "program": "dft", "energy_above_hull_meV_per_atom": 105, "magnetic_order": "none"}, "notes_on_the_results": {"notes": ["The conductivity isn't settled, since in displacements as large as thermal motion's at 600 K the cubic forces are 31.5% of the harmonic ones, and we trust force constants of the lattice at rest only up to 30%. Its phonons' widths are on average 6.6% of their frequencies. The fitted force constants give no imaginary phonon.", "The solution itself came to 0.74 W/(m K), as a mean over directions. That and the figures below may be far off, and count as no values. In our tests, crystals that were too anharmonic mostly came out at 0.4 to 0.9 times their measured conductivities, but CuI at 4 times. The force constants were fitted to the forces in 78 randomly displaced supercells, with Born charges found by perturbation theory with r²SCAN.", "The heat capacity is 1.30 MJ/(m³ K). In displacements as large as classical thermal motion's, the cubic forces are 32% of the harmonic ones. The strongest bonds set that figure, which says little of a loosely held atom. Over all the modes, most of which carry little heat, the phonons' widths are on average 6.6% of their frequencies, and would be 2.5% without four-phonon scattering. Four-phonon collisions make 49% of the scattering of those that carry the heat.", "Half of the heat is carried by phonons below 16 cm⁻¹, and nine tenths below 45, in a spectrum that reaches 265 and whose widest gap runs from 167 to 257. Half is carried by free paths of over 24 nm, in modes that hold 0.72% of the heat capacity. Half is carried by phonons that are faster than 1.0 km/s, and half by those that live longer than 20 ps. These medians follow whichever modes still carry the heat, so more scattering can raise them.", "By frequency, in steps of 10 cm⁻¹ from zero, the shares of the heat are 20, 43, 17, 7, 5, 1 and 4%, with 3% above 70. By branch, counted from the lowest at each wavevector, the first 6 carry 26, 31, 26, 3, 2 and 4%, and the other 18 together 8%.", "These are the 8 modes with the largest shares of the heat on this mesh of 1,331 wavevectors, each with its number of equivalent wavevectors, its frequency, speed and lifetime, and their joint share: branch 3 at q = (1/11, 1/11, 0), ×12, 15 cm⁻¹, 2.1 km/s, 46 ps, 7.3%; branch 3 at q = (1/11, 0, 0), ×6, 12 cm⁻¹, 2.5 km/s, 51 ps, 6.4%; branch 1 at q = (1/11, 1/11, 0), ×12, 8 cm⁻¹, 1.1 km/s, 120 ps, 5.0%; branch 1 at q = (1/11, 0, 0), ×6, 5 cm⁻¹, 0.95 km/s, 260 ps, 4.9%; branch 2 at q = (1/11, 0, 0), ×6, 5 cm⁻¹, 0.95 km/s, 260 ps, 4.9%; branch 2 at q = (1/11, 1/11, 0), ×12, 10 cm⁻¹, 1.4 km/s, 56 ps, 3.8%; branch 2 at q = (2/11, 1/11, 0), ×24, 13 cm⁻¹, 1.4 km/s, 26 ps, 2.9%; branch 3 at q = (2/11, 1/11, 0), ×24, 24 cm⁻¹, 2.0 km/s, 12 ps, 2.6%. The modes nearest Γ also stand for the longer waves that the mesh misses, so their shares, and those of the lowest frequencies, depend on the mesh. The four-phonon rates are sampled at random, so the lifetime and share of a mode that is scattered mostly that way can be far off.", "It would be 115% higher without four-phonon scattering, the same with one isotope of each element, and the same by relaxation times. The rise without four-phonon scattering is more than those collisions' share suggests, partly since it rests on modes with little other scattering, which are sampled coarsely. Tunnelling between modes gives 12% of it, or 0.09 W/(m K), which is left out of the shares of the heat above. Our own correction for the longest sound waves, which phono3py's mesh samples poorly, gives 12% of the conductivity. In grains of 100 nm, whose walls scatter every phonon, it is 0.54 W/(m K), or 73% as much. That includes 0.09 W/(m K) of tunnelling, which was calculated again with the walls' scattering added to the modes' widths. Of the heat in those grains, tunnelling aside, half is carried below 20 cm⁻¹ and nine tenths below 60, and the lowest three branches carry 76%. Tunnelling isn't calculated again for the mean values without four-phonon scattering and with one isotope of each element, but is held at 0.09 W/(m K).", "By the fitted force constants, the lowest optical mode at Γ is 31 cm⁻¹, with 56% of its kinetic energy on Ag and 44% on Te; and the lowest mode of the waves that double the cell, at X, is 14 cm⁻¹, moving the atoms mostly across the wavevector, with 56% of its kinetic energy on Te and 40% on Ag. Under 40 cm⁻¹ the fit can be off by tens of cm⁻¹, and can hide a weak instability. A mode can be low because its atoms are heavy, so these shares needn't show which atom is held most loosely.", "At 600 K its phonons are strongly damped. Heat then also shifts their frequencies, which is left out, and can change the value by a third or more.", "A separate calculation of its harmonic spectrum, by frozen waves, found no imaginary mode at its own wavevectors."]}, "run_times": {"this_property": ["Drawing of randomly displaced supercells: 1 s on 4 vCPUs (AMD EPYC).", "r²SCAN+rVV10 single point, 70 runs: from 9 s (32 atoms, 6 k-points) to 33 s (40 atoms, 18 k-points) on 16 vCPUs (AMD EPYC), summing to 16 min.", "r²SCAN+rVV10 single point, 12 runs (24 atoms): from 17 s (2×2×2 k-mesh) to 21 s (9 k-points) on 4 vCPUs (AMD EPYC), summing to 3.8 min.", "r²SCAN DFPT permittivity and Born charges with their ground state (8 atoms, 5×5×5 k-mesh, further k-points of its own for the field's response): 22 s on 16 vCPUs (AMD EPYC).", "phono3py and FourPhonon, phonon Boltzmann transport with three-phonon scattering and randomly sampled four-phonon processes, after a fit of force constants to given forces (8 atoms, 1,331 three-phonon q-points): 68 s on 16 vCPUs (AMD EPYC).", "Together these used 5.0 vCPU-hours."]}}